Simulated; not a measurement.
{"formula": "Ta2Pt3Se8", "space_group": "Pbam", "property": "effective masses", "method": {"name": "r²SCAN without spin–orbit coupling or phonons, as the bare bands' conductivity masses, averaged over each edge's carriers at 300 K", "program": "The DFT code and BoltzTraP2 26.3.1", "known_error": "In our tests against HSE06 with spin–orbit coupling, r²SCAN's mean masses were 8% off for the electrons of 12 semiconductors and 13% off for the holes of nine, which were mostly too light."}, "notes": ["A carrier's mass is the harmonic mean over directions.", "The distance to the next band is the least at one k-point, among the states within 0.1 eV of the edge.", "Spin–orbit coupling on its heavy atoms can change the masses markedly.", "Spin–orbit coupling splits a degenerate valence top, and can make the holes' density-of-states mass lighter.", "Coordinates of k are in the reciprocal axes of the conventional cell."], "values": {"electron_mass_mₑ": 0.59, "electron_masses_by_direction_mₑ": {"along a": 0.32, "along b": 0.9, "along c": 1.1}, "electron_density_of_states_mass_mₑ": 0.7, "effective_density_of_conduction_states_at_300_K_per_cm3": 1.5e+19, "conduction_bottom_at": "Γ", "distance_to_the_next_conduction_band_eV": 0.21, "hole_mass_mₑ": 2.1, "hole_masses_by_direction_mₑ": {"along c": 1.9, "along a": 2.2, "along b": 2.3}, "hole_density_of_states_mass_mₑ": 3.1, "effective_density_of_valence_states_at_300_K_per_cm3": 1.4e+20, "valence_top_at": "zone-boundary point k = (0, 0.5, 0)", "distance_to_the_next_valence_band_eV": 0.0}, "structure": {"cell": {"a": 11.07, "b": 15.297, "c": 3.587}, "sites": [["Pt", "2a", 0, 0, 0], ["Pt", "4g", 0.1441, 0.2778, 0], ["Ta", "4h", 0.2006, 0.8749, 0.5], ["Se", "4g", 0.0308, 0.8418, 0], ["Se", "4g", 0.2216, 0.9996, 0], ["Se", "4h", 0.0667, 0.3747, 0.5], ["Se", "4h", 0.2347, 0.7085, 0.5]], "relaxed_in": "r²SCAN", "starting_structure": "a calculated one from the Materials Project"}, "ground_state": {"method": "r²SCAN", "program": "dft", "energy_above_hull_meV_per_atom": 0, "magnetic_order": "none"}, "notes_on_the_results": {"notes": ["Two bands meet at the valence top.", "The remaining notes are on the crystal's structure and ground state.", "At its size, the gap in r²SCAN is typically 20 to 40% too narrow, by our tests, and can be under half the real one."]}, "run_times": {"this_property": ["r²SCAN single point with band energies, 6 runs (26 atoms, 40 k-points): from 29 s (bands at 28 k-points) to 2.0 min (bands at 320 k-points) on 16 vCPUs (AMD EPYC), summing to 8.8 min.", "BoltzTraP2, band interpolation and Boltzmann transport (26 atoms, 8 bands, 620 irreducible k-points): 12 s on 4 vCPUs (AMD EPYC).", "Together these used 2.4 vCPU-hours."]}}